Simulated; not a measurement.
{"formula": "La2Au4InSi3", "space_group": "P-4m2", "property": "plasma frequency and Fermi velocity", "method": {"name": "r²SCAN", "program": "The DFT code and BoltzTraP2 26.3.1", "known_error": "In our tests on 28 metals, its plasma frequencies missed the measured ones by 13% in the median and were mostly too high, most of all in the magnets Fe and FeSn, at 1.7 and 2.6 times the measured."}, "notes": ["BoltzTraP2 interpolated the bands from 252 irreducible k-points. The sums over the Fermi surface are at 300 K, without spin–orbit coupling. The plasma frequency is Drude's, unscreened. All electrons are taken to have one mean free path λ, which isn't calculated. Correlations that make electrons heavier are left out."], "structure": {"cell": {"a": 4.364, "c": 10.883}, "sites": [["La", "2g", 0, 0.5, 0.235], ["Au", "1a", 0, 0, 0], ["Au", "1b", 0.5, 0.5, 0], ["Au", "2g", 0, 0.5, 0.6491], ["In", "1c", 0.5, 0.5, 0.5], ["Si", "1d", 0, 0, 0.5], ["Si", "2g", 0, 0.5, 0.8731]], "relaxed_in": "r²SCAN", "starting_structure": "a calculated one from the Alexandria database"}, "values": {"plasma_frequency_eV": 4.39, "rms_fermi_velocity_1e5_m_per_s": 6.62, "resistivity_times_mean_free_path_1e-16_ohm_m2": 18.1, "lowest_plasma_frequency_eV": 3.39, "highest_plasma_frequency_eV": 4.82, "resistivity_times_mean_free_path_along_best_axis_1e-16_ohm_m2": 15.1, "resistivity_times_mean_free_path_along_worst_axis_1e-16_ohm_m2": 30.5}, "ground_state": {"method": "r²SCAN", "program": "dft", "energy_above_hull_meV_per_atom": 24, "magnetic_order": "none"}, "notes_on_the_results": {"notes": ["The plasma frequency is 4.82 eV in the ab plane and 3.39 along c, with a root mean square of 4.39. On their own k-mesh, these sums have 0.35 states per eV and atom at the Fermi level.", "The resistivity times λ is 15.1 × 10⁻¹⁶ Ω m² in the ab plane and 30.5 along c, with a harmonic mean of 18.1."]}, "run_times": {"this_property": ["r²SCAN single point with band energies (10 atoms, 256 k-points, bands at 50 k-points): 28 s on 4 vCPUs (AMD EPYC).", "r²SCAN single point with band energies, 4 runs (10 atoms, 256 k-points): from 15 s (bands at 252 k-points) to 36 s (bands at 320 k-points) on 16 vCPUs (AMD EPYC), summing to 1.7 min.", "BoltzTraP2, band interpolation and Boltzmann transport, 3 runs (10 atoms, 5 bands): from 6 s (252 irreducible k-points) to 7 s (105 irreducible k-points) on 4 vCPUs (AMD EPYC), summing to 20 s.", "Together these used 30 vCPU-minutes."]}}